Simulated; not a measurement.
{"formula": "YScZn", "space_group": "I4mm", "property": "electric field gradients and quadrupole couplings", "method": {"name": "r²SCAN", "program": "dft", "known_error": "These runs use the DFT code's usual PAW data, as the ground state did."}, "notes": ["The gradients are for atoms at rest. Vzz is the tensor's principal value of largest size. A coupling is the size of eQVzz/h, for the isotope's tabulated quadrupole moment Q (Stone, IAEA, INDC(NDS)-0833, 2021).", "The gradients are those of the magnetic state, whose order, uneven filling of the orbitals or slight distortion can give a site a gradient or an asymmetry that the structure's symmetry forbids. Where it makes a site's atoms differ, the largest is given. An NQR line leaves out the hyperfine field of that order, which would split it."], "caution": "Some of these results are doubtful; see the notes after them.", "structure": {"cell": {"a": 3.447, "c": 11.848}, "sites": [["Y", "2a", 0, 0, 0], ["Sc", "2a", 0, 0, 0.2897], ["Zn", "2a", 0, 0, 0.6623]], "relaxed_in": "r²SCAN", "starting_structure": "a calculated one from the Alexandria database"}, "values": {"sites": {"Y": {"Vzz_1e21_V_per_m2": -3.16, "asymmetry": 0.01}, "Sc": {"Vzz_1e21_V_per_m2": -0.23, "asymmetry": 0.93, "Vzz_axis": "at 68° to its shortest bond (to Zn)", "isotope": "45Sc", "quadrupole_coupling_size_MHz": 1.22, "highest_NQR_line_MHz": 0.236}, "Zn": {"Vzz_1e21_V_per_m2": -0.88, "asymmetry": 0.55, "isotope": "67Zn", "quadrupole_coupling_size_MHz": 2.59, "highest_NQR_line_MHz": 0.738}}}, "ground_state": {"method": "r²SCAN", "program": "dft", "energy_above_hull_meV_per_atom": 57, "magnetic_order": "antiferromagnetic"}, "notes_on_the_results": {"notes": ["At Y and Zn, a coarser mesh of k-points may change the gradient by up to a quarter, or by 0.04 × 10²¹ V/m² where it is small.", "Where the asymmetry is near 1, Vzz's sign and axis say little.", "The remaining notes are on the crystal's structure and ground state.", "Another structure of this formula, one from OQMD in space group Pnma, lies 53 meV per atom below the crystal.", "DFT often gives a metal weak moments that the real one lacks, so this one's may not be real."]}, "run_times": {"this_property": ["r²SCAN single point with electric field gradients (6 atoms, 2,940 k-points, spin-polarised): 6.4 min on 16 vCPUs (Intel Xeon).", "r²SCAN single point with electric field gradients on a coarser k-mesh as a check (6 atoms, 1,344 k-points, spin-polarised): 92 s on 16 vCPUs (Intel Xeon).", "Together these used 2.1 vCPU-hours."]}}